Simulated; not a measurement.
{"formula": "C35H33NO4S", "space_group": "P1", "property": "electric field gradients and quadrupole couplings", "method": {"name": "r²SCAN+rVV10", "program": "dft", "known_error": "In our tests on 74 crystals, 83 quadrupole couplings of various elements lay typically 10% from the measured ones, and within 25% four times in five, though small ones can be far off."}, "notes": ["The gradients are for atoms at rest. Vzz is the tensor's principal value of largest size. A coupling is the size of eQVzz/h, for the isotope's tabulated quadrupole moment Q (Stone, IAEA, INDC(NDS)-0833, 2021). A site's number counts its element's sites in the structure's order.", "Our tests had no ²H, and no ¹⁴N in a molecule. Where water or a CH₃, NH₃ or NH₄ group turns, a measured coupling is an average, and can be far smaller.", "The remaining notes are on the crystal's structure and ground state.", "In a crystal of molecules, the gap in r²SCAN+rVV10 was typically 35 to 45% narrower than by G₀W₀ in our tests."], "caution": "Some of these results are doubtful; see the notes after them.", "values": {"sites": {"C1": {"Vzz_1e21_V_per_m2": 5.54, "asymmetry": 0.14}, "C2": {"Vzz_1e21_V_per_m2": 2.74, "asymmetry": 0.18}, "C3": {"Vzz_1e21_V_per_m2": 2.78, "asymmetry": 0.19}, "C4": {"Vzz_1e21_V_per_m2": 1.86, "asymmetry": 0.73}, "C5": {"Vzz_1e21_V_per_m2": 0.7, "asymmetry": 0.78}, "C6": {"Vzz_1e21_V_per_m2": 2.98, "asymmetry": 0.13}, "C7": {"Vzz_1e21_V_per_m2": 2.73, "asymmetry": 0.36}, "C8": {"Vzz_1e21_V_per_m2": 3.31, "asymmetry": 0.5}, "C9": {"Vzz_1e21_V_per_m2": 2.66, "asymmetry": 0.33}, "C10": {"Vzz_1e21_V_per_m2": 0.81, "asymmetry": 0.4}, "C11": {"Vzz_1e21_V_per_m2": -1.02, "asymmetry": 0.96}, "C12": {"Vzz_1e21_V_per_m2": 3.09, "asymmetry": 0.11}, "C13": {"Vzz_1e21_V_per_m2": 2.83, "asymmetry": 0.03}, "C14": {"Vzz_1e21_V_per_m2": 3.43, "asymmetry": 0.22}, "C15": {"Vzz_1e21_V_per_m2": 2.68, "asymmetry": 0.28}, "C16": {"Vzz_1e21_V_per_m2": 2.95, "asymmetry": 0.18}, "C17": {"Vzz_1e21_V_per_m2": 2.93, "asymmetry": 0.02}, "C18": {"Vzz_1e21_V_per_m2": -2.09, "asymmetry": 0.18}, "C19": {"Vzz_1e21_V_per_m2": 3.22, "asymmetry": 0.22}, "C20": {"Vzz_1e21_V_per_m2": 2.91, "asymmetry": 0.16}, "C21": {"Vzz_1e21_V_per_m2": 3.33, "asymmetry": 0.08}, "C22": {"Vzz_1e21_V_per_m2": 3.48, "asymmetry": 0.04}, "C23": {"Vzz_1e21_V_per_m2": 3.13, "asymmetry": 0.09}, "C24": {"Vzz_1e21_V_per_m2": 2.45, "asymmetry": 0.39}, "C25": {"Vzz_1e21_V_per_m2": 4.86, "asymmetry": 0.11}, "C26": {"Vzz_1e21_V_per_m2": 3.19, "asymmetry": 0.03}, "C27": {"Vzz_1e21_V_per_m2": 2.86, "asymmetry": 0.16}, "C28": {"Vzz_1e21_V_per_m2": 3.01, "asymmetry": 0.1}, "C29": {"Vzz_1e21_V_per_m2": 3.43, "asymmetry": 0.08}, "C30": {"Vzz_1e21_V_per_m2": 0.59, "asymmetry": 0.34}, "C31": {"Vzz_1e21_V_per_m2": -0.8, "asymmetry": 0.79}, "C32": {"Vzz_1e21_V_per_m2": 2.96, "asymmetry": 0.19}, "C33": {"Vzz_1e21_V_per_m2": 2.5, "asymmetry": 0.43}, "C34": {"Vzz_1e21_V_per_m2": 1.84, "asymmetry": 0.7}, "C35": {"Vzz_1e21_V_per_m2": 3.13, "asymmetry": 0.1}, "H1": {"Vzz_1e21_V_per_m2": 2.91, "asymmetry": 0.06, "isotope": "2H", "quadrupole_coupling_size_MHz": 0.201, "highest_NQR_line_MHz": 0.153}, "H2": {"Vzz_1e21_V_per_m2": 2.62, "asymmetry": 0.0, "isotope": "2H", "quadrupole_coupling_size_MHz": 0.181, "highest_NQR_line_MHz": 0.136}, "H3": {"Vzz_1e21_V_per_m2": 2.85, "asymmetry": 0.07, "isotope": "2H", "quadrupole_coupling_size_MHz": 0.197, "highest_NQR_line_MHz": 0.151}, "H4": {"Vzz_1e21_V_per_m2": 2.82, "asymmetry": 0.04, "isotope": "2H", "quadrupole_coupling_size_MHz": 0.195, "highest_NQR_line_MHz": 0.148}, "H5": {"Vzz_1e21_V_per_m2": 2.74, "asymmetry": 0.04, "isotope": "2H", "quadrupole_coupling_size_MHz": 0.189, "highest_NQR_line_MHz": 0.144}, "H6": {"Vzz_1e21_V_per_m2": 2.74, "asymmetry": 0.04, "isotope": "2H", "quadrupole_coupling_size_MHz": 0.19, "highest_NQR_line_MHz": 0.144}, "H7": {"Vzz_1e21_V_per_m2": 2.65, "asymmetry": 0.07, "isotope": "2H", "quadrupole_coupling_size_MHz": 0.183, "highest_NQR_line_MHz": 0.141}, "H8": {"Vzz_1e21_V_per_m2": 2.9, "asymmetry": 0.06, "isotope": "2H", "quadrupole_coupling_size_MHz": 0.2, "highest_NQR_line_MHz": 0.153}, "H9": {"Vzz_1e21_V_per_m2": 2.62, "asymmetry": 0.09, "isotope": "2H", "quadrupole_coupling_size_MHz": 0.181, "highest_NQR_line_MHz": 0.139}, "H10": {"Vzz_1e21_V_per_m2": 2.76, "asymmetry": 0.05, "isotope": "2H", "quadrupole_coupling_size_MHz": 0.191, "highest_NQR_line_MHz": 0.146}, "H11": {"Vzz_1e21_V_per_m2": 2.92, "asymmetry": 0.06, "isotope": "2H", "quadrupole_coupling_size_MHz": 0.202, "highest_NQR_line_MHz": 0.155}, "H12": {"Vzz_1e21_V_per_m2": 2.78, "asymmetry": 0.04, "isotope": "2H", "quadrupole_coupling_size_MHz": 0.192, "highest_NQR_line_MHz": 0.146}, "H13": {"Vzz_1e21_V_per_m2": 2.83, "asymmetry": 0.05, "isotope": "2H", "quadrupole_coupling_size_MHz": 0.195, "highest_NQR_line_MHz": 0.149}, "H14": {"Vzz_1e21_V_per_m2": 2.89, "asymmetry": 0.06, "isotope": "2H", "quadrupole_coupling_size_MHz": 0.2, "highest_NQR_line_MHz": 0.153}, "H15": {"Vzz_1e21_V_per_m2": 2.82, "asymmetry": 0.06, "isotope": "2H", "quadrupole_coupling_size_MHz": 0.195, "highest_NQR_line_MHz": 0.149}, "H16": {"Vzz_1e21_V_per_m2": 2.7, "asymmetry": 0.04, "isotope": "2H", "quadrupole_coupling_size_MHz": 0.187, "highest_NQR_line_MHz": 0.142}, "H17": {"Vzz_1e21_V_per_m2": 2.86, "asymmetry": 0.04, "isotope": "2H", "quadrupole_coupling_size_MHz": 0.198, "highest_NQR_line_MHz": 0.15}, "H18": {"Vzz_1e21_V_per_m2": 2.9, "asymmetry": 0.07, "isotope": "2H", "quadrupole_coupling_size_MHz": 0.2, "highest_NQR_line_MHz": 0.154}, "H19": {"Vzz_1e21_V_per_m2": 2.84, "asymmetry": 0.05, "isotope": "2H", "quadrupole_coupling_size_MHz": 0.196, "highest_NQR_line_MHz": 0.15}, "H20": {"Vzz_1e21_V_per_m2": 2.82, "asymmetry": 0.05, "isotope": "2H", "quadrupole_coupling_size_MHz": 0.195, "highest_NQR_line_MHz": 0.149}, "H21": {"Vzz_1e21_V_per_m2": 2.85, "asymmetry": 0.06, "isotope": "2H", "quadrupole_coupling_size_MHz": 0.197, "highest_NQR_line_MHz": 0.15}, "H22": {"Vzz_1e21_V_per_m2": 2.84, "asymmetry": 0.06, "isotope": "2H", "quadrupole_coupling_size_MHz": 0.196, "highest_NQR_line_MHz": 0.15}, "H23": {"Vzz_1e21_V_per_m2": 2.88, "asymmetry": 0.06, "isotope": "2H", "quadrupole_coupling_size_MHz": 0.199, "highest_NQR_line_MHz": 0.153}, "H24": {"Vzz_1e21_V_per_m2": 2.66, "asymmetry": 0.08, "isotope": "2H", "quadrupole_coupling_size_MHz": 0.184, "highest_NQR_line_MHz": 0.141}, "H25": {"Vzz_1e21_V_per_m2": 2.7, "asymmetry": 0.01, "isotope": "2H", "quadrupole_coupling_size_MHz": 0.187, "highest_NQR_line_MHz": 0.141}, "H26": {"Vzz_1e21_V_per_m2": 2.83, "asymmetry": 0.04, "isotope": "2H", "quadrupole_coupling_size_MHz": 0.196, "highest_NQR_line_MHz": 0.149}, "H27": {"Vzz_1e21_V_per_m2": 2.92, "asymmetry": 0.05, "isotope": "2H", "quadrupole_coupling_size_MHz": 0.202, "highest_NQR_line_MHz": 0.154}, "H28": {"Vzz_1e21_V_per_m2": 2.92, "asymmetry": 0.06, "isotope": "2H", "quadrupole_coupling_size_MHz": 0.202, "highest_NQR_line_MHz": 0.154}, "H29": {"Vzz_1e21_V_per_m2": 2.69, "asymmetry": 0.05, "isotope": "2H", "quadrupole_coupling_size_MHz": 0.186, "highest_NQR_line_MHz": 0.142}, "H30": {"Vzz_1e21_V_per_m2": 2.91, "asymmetry": 0.07, "isotope": "2H", "quadrupole_coupling_size_MHz": 0.201, "highest_NQR_line_MHz": 0.154}, "H31": {"Vzz_1e21_V_per_m2": 2.85, "asymmetry": 0.06, "isotope": "2H", "quadrupole_coupling_size_MHz": 0.197, "highest_NQR_line_MHz": 0.151}, "H32": {"Vzz_1e21_V_per_m2": 2.82, "asymmetry": 0.02, "isotope": "2H", "quadrupole_coupling_size_MHz": 0.195, "highest_NQR_line_MHz": 0.147}, "H33": {"Vzz_1e21_V_per_m2": 2.9, "asymmetry": 0.06, "isotope": "2H", "quadrupole_coupling_size_MHz": 0.2, "highest_NQR_line_MHz": 0.153}, "O1": {"Vzz_1e21_V_per_m2": -18.0, "asymmetry": 0.3, "isotope": "17O", "quadrupole_coupling_size_MHz": 11.2, "highest_NQR_line_MHz": 3.29}, "O2": {"Vzz_1e21_V_per_m2": 11.8, "asymmetry": 0.11, "isotope": "17O", "quadrupole_coupling_size_MHz": 7.27, "highest_NQR_line_MHz": 2.18}, "O3": {"Vzz_1e21_V_per_m2": -18.0, "asymmetry": 0.29, "isotope": "17O", "quadrupole_coupling_size_MHz": 11.1, "highest_NQR_line_MHz": 3.29}, "O4": {"Vzz_1e21_V_per_m2": 11.5, "asymmetry": 0.27, "isotope": "17O", "quadrupole_coupling_size_MHz": 7.14, "highest_NQR_line_MHz": 2.11}, "N": {"Vzz_1e21_V_per_m2": -11.5, "asymmetry": 0.17, "Vzz_axis": "at 80° to its shortest bond (to C)", "isotope": "14N", "quadrupole_coupling_size_MHz": 5.7, "highest_NQR_line_MHz": 4.51}, "S": {"Vzz_1e21_V_per_m2": 3.76, "asymmetry": 0.01, "isotope": "33S", "quadrupole_coupling_size_MHz": 6.31, "highest_NQR_line_MHz": 3.16}}}, "structure": {"cell": {"a": 8.299, "b": 9.986, "c": 10.176, "alpha": 93.6, "beta": 110.78, "gamma": 114.52}, "sites": [["C", "1a", 0, 0, 0], ["C", "1a", -0.0029, 0.7297, 0.3027], ["C", "1a", -0.0175, 0.5089, 0.727], ["C", "1a", 0.0145, 0.7778, 0.5519], ["C", "1a", 0.0342, 0.9246, 0.772], ["C", "1a", 0.0709, 0.4638, 0.9663], ["C", "1a", 0.1789, 0.5861, 0.7519], ["C", "1a", 0.2223, 0.9161, 0.8528], ["C", "1a", 0.2232, 0.8065, 0.627], ["C", "1a", 0.2242, 0.3817, 0.3281], ["C", "1a", 0.2399, 0.6589, 0.6415], ["C", "1a", 0.2665, 0.5376, 0.9914], ["C", "1a", 0.2887, 0.329, 0.5771], ["C", "1a", 0.2947, 0.3068, 0.4422], ["C", "1a", 0.3195, 0.5983, 0.8849], ["C", "1a", 0.3567, 0.2598, 0.6822], ["C", "1a", 0.3725, 0.2135, 0.4153], ["C", "1a", 0.4342, 0.1678, 0.6526], ["C", "1a", 0.444, 0.1454, 0.5197], ["C", "1a", 0.4346, 0.9124, 0.2337], ["C", "1a", 0.4804, 0.828, 0.33], ["C", "1a", 0.5783, 0.0538, 0.2418], ["C", "1a", 0.6503, 0.4613, 0.211], ["C", "1a", 0.6727, 0.8824, 0.4324], ["C", "1a", 0.7193, 0.7918, 0.5356], ["C", "1a", 0.7374, 0.5057, 0.1161], ["C", "1a", 0.7371, 0.5502, 0.3518], ["C", "1a", 0.7687, 0.1098, 0.3457], ["C", "1a", 0.8169, 0.0232, 0.4388], ["C", "1a", 0.8773, 0.9752, 0.0835], ["C", "1a", 0.9119, 0.8831, 0.8595], ["C", "1a", 0.9105, 0.6406, 0.1626], ["C", "1a", 0.9123, 0.6857, 0.4], ["C", "1a", 0.9291, 0.8286, 0.6178], ["C", "1a", 0.9294, 0.4497, 0.8337], ["H", "1a", 0.0273, 0.416, 0.0482], ["H", "1a", 0.0707, 0.0429, 0.7672], ["H", "1a", 0.1308, 0.8356, 0.3367], ["H", "1a", 0.1309, 0.4242, 0.3479], ["H", "1a", 0.1513, 0.581, 0.5336], ["H", "1a", 0.146, 0.3035, 0.2209], ["H", "1a", 0.1865, 0.8096, 0.8868], ["H", "1a", 0.2291, 0.4006, 0.6008], ["H", "1a", 0.2955, 0.853, 0.5569], ["H", "1a", 0.3174, 1.0096, 0.9487], ["H", "1a", 0.2867, 0.8687, 0.1521], ["H", "1a", 0.3485, 0.4794, 0.3265], ["H", "1a", 0.3509, 0.2785, 0.7863], ["H", "1a", 0.3784, 0.5482, 0.0936], ["H", "1a", 0.3761, 0.194, 0.3106], ["H", "1a", 0.391, 0.6865, 0.6672], ["H", "1a", 0.3693, 0.719, 0.3268], ["H", "1a", 0.4724, 0.6562, 0.9046], ["H", "1a", 0.5099, 0.0772, 0.5], ["H", "1a", 0.5139, 0.3571, 0.1748], ["H", "1a", 0.5429, 0.1204, 0.167], ["H", "1a", 0.6701, 0.5135, 0.4258], ["H", "1a", 0.6719, 0.4345, 0.0078], ["H", "1a", 0.7661, 0.8705, 0.7992], ["H", "1a", 0.7932, 0.037, 0.049], ["H", "1a", 0.7741, 0.8561, 0.0627], ["H", "1a", 0.7768, 0.3918, 0.8131], ["H", "1a", 0.8798, 0.2202, 0.3524], ["H", "1a", 0.8876, 0.7723, 0.8835], ["H", "1a", 0.8703, 0.4955, 0.6237], ["H", "1a", 0.9662, 0.0654, 0.5173], ["H", "1a", 0.9696, 0.022, 0.1993], ["H", "1a", 0.9791, 0.675, 0.0889], ["O", "1a", 0.1591, 0.1117, 0.0421], ["O", "1a", 0.5958, 0.1691, 0.9252], ["O", "1a", 0.5918, 0.6896, 0.5563], ["O", "1a", 0.6407, 0.0308, 0.739], ["N", "1a", 0.3306, 0.9189, 0.7664], ["S", "1a", 0.5191, 0.0755, 0.7821]], "relaxed_in": "r²SCAN+rVV10", "starting_structure": "a measured one from the Crystallography Open Database"}, "ground_state": {"method": "r²SCAN+rVV10", "program": "dft", "energy_above_hull_meV_per_atom": 189, "magnetic_order": "none"}, "notes_on_the_results": {"notes": ["By Löwdin's projections, N's p orbital along the axis of Vzz holds 1.73 electrons, and the two across it 1.19 each on average. These counts move charge from anions to cations, so they compare only between sites with like neighbours, and to about 0.03 electron. In our tests such counts followed large changes of a gradient, but not always those of about 10%.", "Where the asymmetry is near 1, Vzz's sign and axis say little."]}, "run_times": {"this_property": ["r²SCAN+rVV10 single point with electric field gradients (74 atoms, 72 k-points): 63 s on 16 vCPUs (AMD EPYC).", "r²SCAN+rVV10 single point (74 atoms, 72 k-points): 57 s on 16 vCPUs (AMD EPYC).", "Together these used 32 vCPU-minutes."]}}